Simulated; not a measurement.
{"formula": "La6SnS5", "space_group": "C2/m", "property": "Bader charges", "method": {"name": "r²SCAN+rVV10, with Bader's analysis of the density", "program": "our DFT code", "known_error": "In our tests on over 100 crystals, our DFT code's and VASP's mean charges of an element differed by 0.01 e in the median, and by about 0.3 e at most, in perchlorates, where our DFT code's match a calculation with all the electrons."}, "notes": ["A Bader charge is not an oxidation state: in a salt it's usually smaller, and in an alloy it also counts how the atoms share the space.", "Our own script averages the atoms' charges, and gives any maximum of the density on a bond between two like atoms of a non-metal or metalloid to those atoms.", "Electrons between the atoms, as in an electride, count as an atom's unless the density has a maximum there.", "The values leave out spin–orbit coupling."], "structure": {"cell": {"a": 7.346, "b": 12.731, "c": 7.341, "beta": 109.54}, "sites": [["La", "4i", 0.2596, 0, 0.7424], ["La", "8j", 0.241, 0.3275, 0.7413], ["Sn", "2a", 0, 0, 0], ["S", "2d", 0, 0.5, 0.5], ["S", "4g", 0, 0.3326, 0], ["S", "4h", 0, 0.1618, 0.5]], "relaxed_in": "r²SCAN+rVV10", "starting_structure": "a calculated one from the Alexandria database"}, "values": {"mean_charges_e": {"La": 1.58, "Sn": -1.77, "S": -1.54}, "mean_basin_volumes_Å3": {"La": 23.1, "Sn": 40.0, "S": 28.9}}, "ground_state": {"method": "r²SCAN+rVV10", "program": "our DFT code", "energy_above_hull_meV_per_atom": 31, "magnetic_order": "none"}, "run_times": {"this_property": ["Our DFT code, r²SCAN+rVV10 single point with Bader charges (12 atoms, 256 k-points): 60 s on 16 vCPUs (AMD EPYC)."]}}